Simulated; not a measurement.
{"formula": "Rb3TlPu2Se6", "space_group": "C2/m", "property": "magnetic ordering temperature, exchange couplings and magnons", "method": {"name": "r²SCAN linear response, with a classical Monte Carlo", "program": "The DFT code and UppASD 6.0.2", "known_error": "Our tests had too few crystals with such spins to give its error."}, "notes": ["These values belong to the calculated collinear order, which may well not be the real one, and another order would have others.", "The spins are turned slightly, with all the electrons free to relax, and the energy is mapped on E = −Σ J e·e over pairs of unit vectors, so a positive J favours parallel spins.", "The response is on a k-mesh of 294 points, with 132 empty bands and a smearing of 0.1 eV.", "The Curie–Weiss temperature is much rougher than an ordering temperature, and can have the wrong sign where couplings compete.", "With the same couplings, quantum spins S would have mean-field and Curie–Weiss temperatures (S + 1)/S times as large as these classical ones.", "An element's sites are numbered as they come in the structure.", "The remaining notes are on the crystal's structure and ground state.", "A partly filled 5f shell has several states in r²SCAN, and a calculation can end in one that is up to 0.1 eV per atom above the lowest, with another gap and another ranking of the magnetic orders.", "r²SCAN puts the filled 5f levels of plutonium too high and the empty ones too low, so the real gap may be much wider than r²SCAN's.", "r²SCAN+rVV10 can choose the wrong magnetic order, or give one to a crystal that really has none."], "caution": "Some of these results are doubtful; see the notes after them.", "values": {"curie_temperature_K": null}, "structure": {"cell": {"a": 7.566, "b": 13.137, "c": 8.151, "beta": 108.09}, "sites": [["Rb", "2a", 0, 0, 0], ["Rb", "4g", 0, 0.3496, 0], ["Tl", "2d", 0, 0.5, 0.5], ["Pu", "4h", 0, 0.1687, 0.5], ["Se", "4i", 0.1956, 0, 0.6931], ["Se", "8j", 0.2459, 0.1856, 0.2969]], "relaxed_in": "r²SCAN+rVV10", "starting_structure": "a calculated one from the Alexandria database"}, "ground_state": {"method": "r²SCAN+rVV10", "program": "dft", "energy_above_hull_meV_per_atom": 29, "magnetic_order": "ferromagnetic", "kind_of_order_is_decided_in_this_method": false}, "notes_on_the_results": {"notes": ["Because of the f moments of Pu, none of the figures below is given as a value.", "In this calculation it is an insulator, with a gap of 0.16 eV. That is judged on a k-mesh, between whose points so narrow a gap may close. Its spins are Pu 4.00 μB, with what they induce around them. The moments on Se1 (0.11 μB) and Se2 (0.14 μB) count as induced, and not as spins. Spin–orbit coupling is left out, and the functional describes the f moments of Pu badly, so what follows may be far from the truth.", "The chief couplings in meV, each with the first atom's number of such neighbours: Pu–Pu +17.8 (2 at 4.34 Å), +14.2 (1 at 4.43 Å), −0.32 (2 at 8.77 Å), −0.06 (2 at 9.24 Å).", "All of one atom's couplings add up to: Pu +49.0 meV. The model fades them out between 7 and 14 Å, and each sum is of the faded ones, though the chief couplings are given whole.", "This order isn't quite stable in the model, but cooling it in UppASD finds nothing that is lower by a thousandth of its energy.", "In a classical Monte Carlo (UppASD) it orders at 66 K, against 190 K in mean field. In one direction its order has next to no stiffness, since its layers or chains are hardly coupled or since couplings cancel, and a lone layer or chain of such spins never quite orders. So the Monte Carlo's figure is only an estimate: the temperature at which the order spreads across the finite sample that was simulated, or across one of its layers. Whether and where the real crystal orders would depend on its anisotropy and on quantum fluctuations, which are left out. The Curie–Weiss temperature is +190 K for these classical spins.", "Magnons, by UppASD's linear spin-wave theory without anisotropy: their band is 49 meV wide, and some spins twist almost freely, at least in one direction, so no stiffness is given for the long waves.", "The remaining notes are on the crystal's structure and ground state.", "The ground state's moments on plutonium are the spins alone, without the orbital moments that spin–orbit coupling brings. The real moments on plutonium, and their order, may be quite different, or they may vanish.", "The magnetic order is undecided, since the states that were compared may fill their orbitals differently."]}, "run_times": {"this_property": ["r²SCAN single point (12 atoms, 36 k-points, spin-polarised, light settings): 71 s on 4 vCPUs (Intel Xeon).", "r²SCAN single point with exchange couplings (12 atoms, 294 k-points, spin-polarised): 53 min on 32 vCPUs (Intel Xeon).", "UppASD, classical Heisenberg Monte Carlo temperature scan with the model's ground state and spin waves (2 spins and 60 couplings per cell, supercells of some thousands of spins): 64 s on 16 vCPUs (AMD EPYC).", "Together these used 28 vCPU-hours."]}}